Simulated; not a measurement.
{"formula": "AgBi5Se8", "space_group": "F-43m", "property": "relaxed structure and formation energy", "method": {"name": "r²SCAN+rVV10", "program": "dft", "known_error": "On compounds with a large volume per atom in our tests, it missed measured formation enthalpies by 0.06 eV per atom and volumes by 1.7% on average. Its competing phases and elements may have used one too. Put on one zero, their energies agreed within 0.13 meV per atom in nine of ten, but about one magnetic run in fifty ended in another state."}, "notes": ["A learned potential took the relaxation's first steps, and DFT finished it. No distortion of lower symmetry was looked for, except any that an order of spins or orbitals brings, so the crystal may be unstable against one.", "The values with spin–orbit coupling rest on a further run, with no atom moved. All the others leave it out. In our tests on four compounds of Pb, formation energies lay 0.12 eV per atom below measured enthalpies on average without the coupling, and 0.03 below with it.", "The hull is built from a list of measured and predicted phases of these elements, in the same method. Most of those were relaxed by a learned potential and then loosely by DFT, which in a few left the potential's cell as it was.", "In our tests the cohesive energies of 22 transition metals missed by 0.4 eV per atom on average, and a compound carries its elements' errors in proportion.", "Without spin–orbit coupling, which lowers free atoms of Tl, Pb, Bi and Po, the cohesive energy is too high.", "A label such as Bi1 counts that element's sites, in the structure's order.", "The formation energy is relative to fcc Ag, rhombohedral Bi and trigonal Se.", "Our list of phases has no other structure of this formula, so none was compared.", "r²SCAN+rVV10 puts Cu's and Ag's filled d levels too high, so such a compound's gap is typically 0.6 to 1.1 eV too narrow, and can close.", "With spin–orbit coupling a gap in r²SCAN+rVV10 is usually too narrow, so it needn't be nearer the real one than the gap without."], "values": {"formation_energy_eV_per_atom": -0.339, "energy_above_hull_meV_per_atom": 69, "cohesive_energy_eV_per_atom": 3.02, "band_gap_eV": 1.34, "gap_is_direct": false, "least_direct_gap_eV": 1.51, "density_g_per_cm3": 6.81, "volume_Å3_per_atom": 31.06, "magnetic_order": "none", "formation_energy_with_spin_orbit_eV_per_atom": -0.241, "band_gap_with_spin_orbit_eV": 0.93, "least_direct_gap_with_spin_orbit_eV": 1.03, "dimensions_of_bonding": 3, "is_polar": false, "nearest_neighbours_Å": {"Ag–Se": 2.69, "Bi–Se": 2.77}, "neighbours": {"Ag": "4 Se at 2.69 Å [AgSe₄ tetrahedron]", "Bi1": "4 Se at 2.77 Å [BiSe₄ tetrahedron]", "Bi2": "6 Se (3 at 2.90 and 3 at 2.98 Å) [BiSe₆ octahedron, angles 84 to 93°]", "Se1": "4 Bi (1 at 2.77 and 3 at 2.98 Å)", "Se2": "1 Ag at 2.69 Å and 3 Bi at 2.90 Å"}, "lowest_mixture_of_other_formulas": [{"formula": "Bi2Se3", "space_group": "R-3m", "share_of_atoms": 0.714, "formation_energy_eV_per_atom": -0.439, "structure_is_from": "the Materials Project"}, {"formula": "AgBiSe2", "space_group": "R-3m", "share_of_atoms": 0.286, "formation_energy_eV_per_atom": -0.33, "structure_is_from": "the Materials Project"}], "energy_above_that_mixture_meV_per_atom": 69}, "structure": {"cell": {"a": 12.026}, "sites": [["Ag", "4a", 0, 0, 0], ["Bi", "4c", 0.25, 0.25, 0.25], ["Bi", "16e", 0.6299, 0.6299, 0.6299], ["Se", "16e", 0.3832, 0.3832, 0.3832], ["Se", "16e", 0.8711, 0.8711, 0.8711]], "relaxed_in": "r²SCAN+rVV10", "before_relaxation": {"source": "a calculated one from the Alexandria database", "space_group": "F-43m", "cell": {"a": 12.185}, "sites": [["Ag", "4a", 0, 0, 0], ["Bi", "4c", 0.25, 0.25, 0.25], ["Bi", "16e", 0.6298, 0.6298, 0.6298], ["Se", "16e", 0.3832, 0.3832, 0.3832], ["Se", "16e", 0.8702, 0.8702, 0.8702]]}}, "notes_on_the_results": {"notes": ["Through its 4 Se, Ag shares corners with 12 Bi. Through its 4 Se, Bi1 shares corners with 12 Bi (Bi–Se–Bi 121°). Through its 6 Se, Bi2 shares edges with 6 Bi, and corners with 3 Ag and 3 Bi (Bi–Se–Bi 121°).", "The relaxed crystal is itself among the listed phases, one from Alexandria.", "No moments survive from a start with parallel spins.", "The band gap is indirect, from a point near k = (0.63, 0.6, 0) to L. At their nearest, the two edges' k-points lie 0.28 Å⁻¹ apart. The least direct gap lies at a point near k = (0.42, 0.42, 0.42). Here k is in the reciprocal axes of the conventional cell."]}, "run_times": {"relaxation_and_ground_state": ["The learned potential PET-MAD, first guess at the structure, which DFT may not use (14 atoms): 15 s on 4 vCPUs (AMD EPYC).", "r²SCAN+rVV10 single point, 3 runs (14 atoms): from 5 s (16 k-points) to 23 s (5×5×5 k-mesh) on 4 vCPUs, summing to 43 s.", "r²SCAN+rVV10 relaxation (14 atoms, 3×3×3 k-mesh, 6 steps): 31 s on 4 vCPUs (Intel Xeon 6975P-C).", "r²SCAN+rVV10 single point with band energies, 2 runs (14 atoms, 3×3×3 k-mesh): 10 s (bands at 7 k-points) and 49 s (bands at 22 k-points) on 4 vCPUs.", "r²SCAN+rVV10 single point with band energies (14 atoms, 3×3×3 k-mesh, bands at 23 k-points): 8 s on 16 vCPUs (AMD EPYC).", "r²SCAN+rVV10+SOC single point with band energies, 2 runs (14 atoms, 16 k-points): 12 s (with a search for the band edges over many further k-points) and 18 s (bands at 10 k-points) on 16 vCPUs (AMD EPYC).", "Together these used 20 vCPU-minutes."]}}